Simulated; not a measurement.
{"formula": "PbBAsO5", "space_group": "P3_1", "property": "lattice thermal conductivity", "of": {"temperature_K": 300}, "method": {"name": "the phonons' Boltzmann equation with three-phonon, four-phonon and isotope scattering, and wave-like tunnelling between branches, on forces from r²SCAN", "program": "The DFT code, and phono3py 4.13, with our own scripts for the force constants, the four-phonon rates and the isotopes' scattering", "known_error": "In our test of r²SCAN near 300 K on 44 crystals that are bonded in three dimensions, it lay typically 13% above single crystals' measured values and 50% above polycrystals', and one in ten was off by a factor of 2. Our first tests had four-phonon rates from the quartic constants alone. With this record's method, on r²SCAN's or r²SCAN+rVV10's forces from the DFT code, 68 crystals' conductivities near 300 K lay a median of 12% above their measured values, and missed them by a factor of 1.3 on average. Most of those have no molecular ion."}, "notes": ["The crystal is taken as perfectly ordered, and any mixing of its elements on one kind of site, as in a solid solution, would usually lower the conductivity, and greatly if their masses differ widely.", "The conductivity is a mean over directions, for the perfect lattice as it is at 0 K, whether or not that survives to this temperature.", "The force constants were fitted to the forces in 92 randomly displaced supercells, with Born charges found by perturbation theory with r²SCAN.", "The strongest bonds set the cubic forces' share, which says little of a loosely held atom.", "The carriers' medians are weighted by the heat that each mode carries, and that of the free path needn't be the product of the other two. These medians follow whichever modes still carry the heat, so more scattering can raise them.", "The carriers' speed along a direction is only its part that way, and the figures that name no direction are of the mean.", "Branches are counted from the lowest at each wavevector.", "The phonons' mesh has 343 wavevectors, and a listed mode's share of the heat is that of all its equivalent wavevectors together. The modes nearest Γ also stand for the longer waves that the mesh misses, so their shares, and those of the lowest frequencies, depend on the mesh.", "Tunnelling between branches is in the conductivity, and is left out of the shares of the heat and of the medians.", "An element's sites are numbered in the order in which the structure lists them.", "Wavevectors q are in the reciprocal axes of the conventional cell.", "The vibrations are calculated without spin–orbit coupling, which can shift them with such heavy atoms.", "The remaining notes are on the crystal's structure and ground state.", "The gap in r²SCAN is typically 20 to 30% too narrow, by our tests.", "With spin–orbit coupling a gap in r²SCAN is usually too narrow, so it needn't be nearer the real one than the gap without."], "values": {"conductivity_W_per_m_K": 1.3, "conductivity_by_axis_W_per_m_K": {"a": 0.74, "b": 0.74, "c": 2.5}, "isotopically_pure_conductivity_W_per_m_K": 1.3, "conductivity_in_100_nm_grains_W_per_m_K": 1.2, "conductivity_by_axis_within_one_100_nm_grain_W_per_m_K": {"a": 0.67, "b": 0.67, "c": 2.3}, "frequency_below_which_heat_is_carried_in_100_nm_grains_cm-1": {"50%": 209, "90%": 642}, "percent_of_heat_by_the_lowest_three_branches_in_100_nm_grains": 32, "lattice_thermal_diffusivity_mm2_per_s": 0.6, "isochoric_heat_capacity_MJ_per_m3_K": 2.18, "heat_carriers": {"median_free_path_nm": null, "median_speed_km_per_s": 2.2, "median_lifetime_ps": null, "percent_of_heat_capacity_that_carries_half_the_heat": null}, "heat_carriers_along_the_best_direction": {"median_speed_km_per_s": 2.2, "median_lifetime_ps": null, "percent_of_heat_capacity_that_carries_half_the_heat": null}, "heat_carriers_along_the_worst_direction": {"median_speed_km_per_s": 1.3, "median_lifetime_ps": null, "percent_of_heat_capacity_that_carries_half_the_heat": null}, "frequency_below_which_heat_is_carried_cm-1": {"50%": 150, "90%": 637}, "percent_of_heat_by_frequency_cm-1": {"0 to 100": 47, "100 to 200": 5, "200 to 300": 12, "300 to 400": 10, "400 to 500": 8, "500 to 600": 6, "600 to 700": 8, "over 700": 4}, "percent_of_heat_by_branch": {"1": 13, "2": 15, "3": 9, "4": 0, "5": 1, "6": 1, "7 to 72": 60}, "modes_that_carry_the_most_heat": [{"branch": 1, "at": "q = (1/7, 0, 0)", "equivalent_wavevectors": 6, "frequency_cm-1": 18, "speed_km_per_s": 2.2, "lifetime_ps": null, "percent_of_heat": null}, {"branch": 3, "at": "q = (1/7, 0, 0)", "equivalent_wavevectors": 6, "frequency_cm-1": 34, "speed_km_per_s": 3.6, "lifetime_ps": null, "percent_of_heat": null}, {"branch": 2, "at": "q = (1/7, 0, 0)", "equivalent_wavevectors": 6, "frequency_cm-1": 19, "speed_km_per_s": 2.3, "lifetime_ps": null, "percent_of_heat": null}, {"branch": 2, "at": "q = (0, 0, 1/7)", "equivalent_wavevectors": 2, "frequency_cm-1": 18, "speed_km_per_s": 2.5, "lifetime_ps": null, "percent_of_heat": null}, {"branch": 3, "at": "q = (0, 0, 1/7)", "equivalent_wavevectors": 2, "frequency_cm-1": 37, "speed_km_per_s": 4.5, "lifetime_ps": null, "percent_of_heat": null}, {"branch": 1, "at": "q = (0, 1/7, 1/7)", "equivalent_wavevectors": 6, "frequency_cm-1": 25, "speed_km_per_s": 2.2, "lifetime_ps": null, "percent_of_heat": null}, {"branch": 1, "at": "q = (0, 0, 1/7)", "equivalent_wavevectors": 2, "frequency_cm-1": 17, "speed_km_per_s": 2.2, "lifetime_ps": null, "percent_of_heat": null}, {"branch": 2, "at": "q = (1/7, 0, 1/7)", "equivalent_wavevectors": 6, "frequency_cm-1": 28, "speed_km_per_s": 2.3, "lifetime_ps": null, "percent_of_heat": null}], "heat_capacity_weighted_anharmonic_linewidth_percent_of_frequency": 4.0, "cubic_forces_at_classical_thermal_displacements_percent_of_harmonic": 14, "four_phonon_percent_of_heat_carrying_phonons_scattering": 8, "tunnelling_percent_of_conductivity": 32}, "structure": {"cell": {"a": 7.157, "c": 6.932}, "sites": [["Pb", "3a", 0.0029, 0.3994, 0], ["B", "3a", 0.1064, 0.0932, 0.3545], ["As", "3a", 0.0042, 0.4066, 0.4994], ["O", "3a", 0.0533, 0.0079, 0.548], ["O", "3a", 0.1321, 0.3174, 0.3435], ["O", "3a", 0.1634, 0.5879, 0.6609], ["O", "3a", 0.337, 0.1538, 0.3082], ["O", "3a", 0.5326, 0.3954, 0.6831]], "relaxed_in": "r²SCAN", "starting_structure": "a calculated one from the Materials Project"}, "ground_state": {"method": "r²SCAN", "program": "dft", "energy_above_hull_meV_per_atom": 3, "magnetic_order": "none"}, "notes_on_the_results": {"notes": ["The isotopes' scattering is by Tamura's formula, with each atom's density of modes from our own sum over 13,888 wavevectors, in place of phono3py's widths.", "The four-phonon rates are our own sum of the golden rule. Beside the quartic constants, their amplitude has the cubic ones in second order, which cancel much of the quartic term where stiff bonds swing.", "Resonances, which the three-phonon rates already count, are subtracted from the four-phonon ones, and a rate that then falls below zero is set to zero.", "In a piezoelectric crystal single modes' lifetimes are sensitive to the dynamical quadrupoles, which are left out. So the listed modes have no lifetimes or shares of the heat, and only the speed is given for the carriers.", "The conductivity would be 6% higher without four-phonon scattering, and unchanged in the relaxation-time approximation.", "Our own correction for the longest sound waves, which phono3py's mesh samples poorly, gives 7% of the conductivity.", "The grains' walls are taken to scatter every phonon. The conductivity in grains includes 0.41 W/(m K) of tunnelling, which was calculated again with the walls' scattering added to the modes' widths. The values by axis within one grain include tunnelling.", "Tunnelling isn't calculated again for the mean values without four-phonon scattering and with one isotope of each element, but is held at 0.41 W/(m K).", "By the fitted force constants, the lowest optical mode at Γ is 53 cm⁻¹, moving the atoms mostly perpendicular to c, with 96% of its kinetic energy on Pb; and the lowest mode of the waves that double the cell, at M, is 40 cm⁻¹, with 67% of its kinetic energy on Pb and 23% on O (12% on O3). Under 40 cm⁻¹ the fit can be off by tens of cm⁻¹, and can hide a weak instability. A mode can be low because its atoms are heavy, so these shares needn't show which atom is held most loosely.", "A separate calculation of its harmonic spectrum, by frozen waves, found no imaginary mode at its own wavevectors."]}, "run_times": {"this_property": ["Drawing of randomly displaced supercells: 4 s on 4 vCPUs (Intel Xeon).", "r²SCAN single point, 90 runs: from 7 s (72 atoms, 4 k-points) to 34 s (120 atoms, 2×2×2 k-mesh) on 16 vCPUs (AMD EPYC), summing to 22 min.", "r²SCAN single point, 6 runs (2 k-points): from 9 s (72 atoms) to 24 s (96 atoms) on 4 vCPUs (AMD EPYC), summing to 1.7 min.", "r²SCAN DFPT permittivity and Born charges with their ground state (24 atoms, 4×4×4 k-mesh, further k-points of its own for the field's response): 17 s on 16 vCPUs (AMD EPYC).", "phono3py and our own script, phonon Boltzmann transport with three-phonon scattering and randomly sampled four-phonon processes, after a fit of force constants to given forces (24 atoms, 343 three-phonon q-points): 19 min on 16 vCPUs (AMD EPYC).", "Together these used 11 vCPU-hours."]}}